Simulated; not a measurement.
{"formula": "Sb4As2Se3", "space_group": "C2/m", "property": "optical response and colour of a metal", "method": {"name": "r²SCAN+rVV10", "program": "dft", "known_error": "In our tests on 21 metals, its reflectance near 633 nm missed the measured one by 4 percentage points in the median, but by 19 to 28 in copper, TiN and AuAl₂, and in an earlier test by 38 in VN."}, "notes": ["The spectrum is that of independent particles, without local fields or spin–orbit coupling. The free electrons' damping isn't calculated, but taken as 0.1 eV. The transitions between bands are smeared by 0.1 eV, and their lifetimes, which would smooth peaks and dips, are left out.", "A reflectance is a flat surface's at normal incidence, and the colour is that of its mirror reflection in daylight. They and ε are means over polarisations. The film is free-standing and has that mean ε, and the sunlight is AM1.5G. The sphere is far smaller than the wavelength, and a value for a range is a mean over photon energy."], "caution": "The crystal's structure or ground state is in some doubt; see the notes after the results.", "structure": {"cell": {"a": 14.017, "b": 3.977, "c": 10.52, "beta": 121.88}, "sites": [["Sb", "4i", 0.184, 0, 0.32], ["Sb", "4i", 0.3969, 0, 0.1053], ["As", "4i", 0.4042, 0, 0.5988], ["Se", "2a", 0, 0, 0], ["Se", "4i", 0.1896, 0, 0.8053]], "relaxed_in": "r²SCAN+rVV10", "starting_structure": "a calculated one from the Alexandria database"}, "values": {"unscreened_plasma_energy_of_free_electrons_eV": null, "polarisation_of_plasmon_and_onset": "none, as they are those of the mean ε", "lowest_plasmon_eV": null, "interband_onset_eV": null, "reflectance_percent": {"450 nm": 62, "550 nm": 61, "633 nm": 59, "650 nm": 59}, "permittivity_at_633_nm": {"ε1": 6.9, "ε2": 26}, "interband_ε2": {"0.5 eV": 77, "0.75 eV": 48, "1 eV": 37, "1.25 eV": 35, "1.5 eV": 35, "2 eV": 27, "3 eV": 20, "5 eV": 5.6}, "colour_CIELAB": {"L*": 82, "a*": 0, "b*": -1, "C*": 1}, "sunlight_absorbed_by_an_opaque_piece_percent": 40, "daylight_through_a_10_nm_film_percent": 16, "width_of_hyperbolic_range_eV": 0.18, "absorption_of_a_small_sphere_in_water_um2_per_um3": {"400 to 700 nm": 9.3, "700 to 1350 nm": 2.3}, "mean_interband_ε2_from_800_to_2500_nm": 44}, "ground_state": {"method": "r²SCAN+rVV10", "program": "dft", "energy_above_hull_meV_per_atom": 76, "magnetic_order": "none"}, "notes_on_the_results": {"notes": ["In this method it is a semimetal, whose few free carriers depend on how the Fermi level is smeared. Their plasma energy comes out about 0.7 eV (1.2 at 46° from c, 0.4 at 14° from a and 0.4 along b), which is too rough to count as a value, and the plasmon gets none either.", "Up to 8 eV, the mean ε₂ of the transitions between bands has a local peak of 76 at 0.6 eV. It is already over 1 at 0.3 eV, the lowest energy that is looked at, so no onset is given.", "At 633 nm, by axis, ε is −15 + 25i at 60° from a, 15 + 32i along b and 21 + 22i at 28° from c. Depending on the polarisation, the reflectance runs from 51 to 70%, a contrast of 19 points.", "The absorption of a small sphere of it in water has no strong, clear peak between 0.5 and 5 eV, but rises to 94 μm² per μm³ by 5 eV. The sphere's plasmon needs ε₁ near −3.5 and a small ε₂.", "From 1.59 eV to 1.77 eV the crystal is hyperbolic: ε₁ is negative for one polarisation and positive for another, and in both larger in size than ε₂. The loss matters least at 1.68 eV, where ε is −31 + 27i at 56° from c and 22 + 18i at 24° from a. Its lower end is set by the negative ε₁, and just beyond it ε is −39 + 39i at 56° from c. Its upper end is set by the negative ε₁, and just beyond it ε is −22 + 22i at 58° from c.", "The remaining notes are on the crystal's structure and ground state.", "The crystal's relaxation moved far from the starting structure.", "The ground state's bands, in r²SCAN+rVV10, touch or overlap only slightly, and that functional can close a real gap."]}, "run_times": {"this_property": ["r²SCAN+rVV10 single point with independent-particle optics (9 atoms, 240 k-points, 69 empty bands): 17 min on 16 vCPUs (AMD EPYC)."]}}